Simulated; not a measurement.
{"formula": "KTiO(AsO4)", "space_group": "Pna2_1", "property": "the electronic and static permittivities, Born charges and optical vibrations at Γ", "method": {"name": "the dielectric response, starting from the crystal as relaxed in HSE06", "program": "our DFT code", "run_in": "HSE06", "as_run": ["Our DFT code calculated the response to a field and the vibrations at Γ by perturbation theory in HSE06, for the relaxed crystal. The force constants come from a coarser k-mesh than usual, and are corrected by the change that r²SCAN shows between the two."], "by_quantity": ["birefringence: HSE06, of the electrons alone, at long wavelengths; in size", "refractive index: HSE06, of the electrons alone, at long wavelengths"], "in_general": "Perturbation theory gives the electronic permittivity and, except in most magnets, the Born charges. Where it can't take the ground state's functional, another stands in. Harmonic vibrations give the ions' part. Against measurements, r²SCAN's electronic permittivity was typically 5% off (HSE06's 2%), at worst 31% high or 66% low, and the top frequency 3%. Across 120 crystals, r²SCAN's static permittivity was typically 4% off below 20, and 21% above. Our DFT code gives the electrons' response and force constants. A repeat uses VASP. Our own scripts take slopes where runs give only forces or Berry phases, impose symmetry and sum rules, find the modes, and apply Gonze and Lee's formulas."}, "notes": ["Our DFT code calculated the response to a field and the vibrations at Γ by perturbation theory in HSE06, for the relaxed crystal. The force constants come from a coarser k-mesh than usual, and are corrected by the change that r²SCAN shows between the two."], "structure": {"cell": {"a": 13.163, "b": 6.593, "c": 10.783}, "sites": [["K", "4a", 0.1079, 0.2019, 0], ["K", "4a", 0.1252, 0.7796, 0.2565], ["Ti", "4a", 0.1279, 0.5064, 0.5636], ["Ti", "4a", 0.2463, 0.7685, 0.8151], ["As", "4a", 0.0017, 0.3326, 0.3065], ["As", "4a", 0.1811, 0.0084, 0.5554], ["O", "4a", 0.0081, 0.5355, 0.6729], ["O", "4a", 0.0138, 0.4995, 0.421], ["O", "4a", 0.0994, 0.8215, 0.8289], ["O", "4a", 0.1058, 0.1855, 0.2873], ["O", "4a", 0.1072, 0.2089, 0.5849], ["O", "4a", 0.1087, 0.807, 0.5203], ["O", "4a", 0.2177, 0.5608, 0.6771], ["O", "4a", 0.22, 0.4539, 0.4278], ["O", "4a", 0.2402, 0.5419, 0.933], ["O", "4a", 0.2418, 0.4664, 0.1771]], "relaxed_in": "HSE06", "starting_structure": "a measured one from the Crystallography Open Database"}, "values": {"electronic_permittivity": 3.19, "static_permittivity": 15.9, "refractive_index": 1.786, "birefringence": 0.084, "lowest_optical_vibration_at_Γ_in_cm⁻¹": 43, "highest_vibration_at_Γ_without_the_longitudinal_shift_in_cm⁻¹": 965, "highest_vibration_at_Γ_with_the_longitudinal_shift_in_cm⁻¹": 968}, "notes_on_the_results": {"notes": ["Electronic permittivity ε∞, with the ions held: 3.08 along a, 3.11 along b and 3.38 along c, with a mean of 3.19. Well below the gap and above the vibrations, the mean gives a refractive index of 1.786, and the birefringence is 0.084.", "Born charges in e, as means over directions, with their range over an element's sites: K +1.23 to +1.24, Ti +5.40 to +5.66, As +3.80 to +3.84, O −2.66 to −1.92.", "Static permittivity, with the ions free and the cell held: 12.5 along a, 13.5 along b and 21.6 along c, with a mean of 15.9. Of the 12.7 that the ions add to the mean, 1.40 comes from the vibration at 229 cm⁻¹ (kinetic energy 74% O, 15% As and 11% Ti). The lowest vibration that adds 0.1 or more is at 43 cm⁻¹ (51% O, 22% As and 21% Ti), and adds 0.15. The polar vibrations' mean frequency, weighted by what each adds and taken over inverse squares, is 144 cm⁻¹.", "Optical vibrations at Γ, without the longitudinal shift, run from 43 to 965 cm⁻¹, and number 189. The lowest one's kinetic energy is 51% O, 22% As and 21% Ti, and the highest one's 85% O and 11% As. With the field that a long polar wave brings, the highest frequency in any direction is 968 cm⁻¹."]}, "run_times": {"this_calculation": ["Our DFT code, HSE06 DFPT Γ-point phonons with their ground state (64 atoms, 4 k-points): 90 min on 32 vCPUs (AMD EPYC).", "Our DFT code, r²SCAN DFPT Γ-point phonons with their ground state, 2 runs (64 atoms): 6.3 min (4 k-points) and 9.5 min (12 k-points) on 16 vCPUs.", "Our DFT code, HSE06 single point (64 atoms, 4 k-points): 3.2 min on 16 vCPUs (Intel Xeon).", "Our DFT code, HSE06 DFPT permittivity and Born charges with their ground state (64 atoms, 4 k-points): 13 min on 32 vCPUs (AMD EPYC).", "Together these used 60 vCPU-hours."]}}